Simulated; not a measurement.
{"formula": "NiRh3", "space_group": "Pmmm", "property": "magnetic ordering temperature, exchange couplings and magnons", "method": {"name": "r²SCAN linear response, with a classical Monte Carlo", "program": "The DFT code and UppASD 6.0.2"}, "notes": ["The spins are turned slightly, with all the electrons free to relax, and the energy is mapped on E = −Σ J e·e over pairs of unit vectors, so a positive J favours parallel spins.", "The model leaves out anisotropy, which can hold a collinear order against a small gain.", "The Curie–Weiss temperature is much rougher than an ordering temperature, and can have the wrong sign where couplings compete.", "A coupling's neighbours are the number of such pairs that an atom of its first site has, on average.", "An element's sites are numbered as they come in the structure.", "The remaining notes are on the crystal's structure and ground state.", "r²SCAN can give a metal moments that are too large, or that the real one lacks, and can choose the wrong order."], "caution": "Some of these results are doubtful; see the notes after them.", "values": {"curie_temperature_K": null, "mean_field_temperature_K": null, "curie_weiss_temperature_K": 249, "model_keeps_the_order": false, "magnon_bandwidth_meV": null, "mean_spins_with_what_they_induce_μB": {"Ni": 0.83, "Rh1": 0.23, "Rh2": 0.31}, "chief_couplings": [{"pair": "Rh2–Rh2", "distance_Å": 2.58, "neighbours": 1, "J_meV": 5.6}, {"pair": "Rh2–Rh2", "distance_Å": 2.67, "neighbours": 2, "J_meV": 2.8}, {"pair": "Ni–Rh2", "distance_Å": 2.62, "neighbours": 8, "J_meV": 6.4}, {"pair": "Ni–Rh2", "distance_Å": 4.6, "neighbours": 8, "J_meV": 1.3}, {"pair": "Ni–Rh2", "distance_Å": 4.6, "neighbours": 8, "J_meV": 0.7}, {"pair": "Ni–Rh1", "distance_Å": 2.64, "neighbours": 2, "J_meV": 6.6}, {"pair": "Ni–Rh1", "distance_Å": 5.28, "neighbours": 8, "J_meV": -2.0}, {"pair": "Rh1–Rh2", "distance_Å": 2.66, "neighbours": 8, "J_meV": 1.7}, {"pair": "Ni–Ni", "distance_Å": 2.67, "neighbours": 2, "J_meV": 8.9}, {"pair": "Rh1–Rh1", "distance_Å": 2.67, "neighbours": 2, "J_meV": 1.1}]}, "structure": {"cell": {"a": 2.666, "b": 3.715, "c": 5.28}, "sites": [["Ni", "1a", 0, 0, 0], ["Rh", "1c", 0, 0, 0.5], ["Rh", "2t", 0.5, 0.5, 0.2439]], "relaxed_in": "r²SCAN", "starting_structure": "a calculated one from the Alexandria database"}, "ground_state": {"method": "r²SCAN", "program": "dft", "energy_above_hull_meV_per_atom": 36, "magnetic_order": "ferromagnetic"}, "notes_on_the_results": {"notes": ["In this calculation it is a metal.", "All of one atom's couplings add up to: Ni +104, Rh1 +22.4, Rh2 +35.6 meV. The model fades them out between 12 and 24 Å, and each sum is of the faded ones, though the chief couplings are given whole.", "Cooled in UppASD, the model ends in a spiral or canted state, 0.42 meV per spin below this order. That gain is 1.7% of the cooled state's energy. In that state the Ni–Rh2 pairs at 7.94 Å that are parallel in this order have a mean cosine of +0.22, and the Ni–Ni pairs at 10.56 Å that are parallel in this order have a mean cosine of +0.02.", "In a classical Monte Carlo (UppASD) the cooled state orders at 167 K, against 255 K in mean field. Since that state isn't the collinear order that was calculated, neither of its temperatures is given as a value. Couplings from small turns may not hold so far from the calculated order, so they suggest only that turning some spins would lower it. In one direction the order has next to no stiffness, so the Monte Carlo's figure depends much on the shape of the sample that was simulated, and isn't given as a value.", "The response is on a k-mesh of 2,000 points, with a smearing of 0.1 eV.", "A metal's distant couplings converge slowly. In our test on 142 metals of up to 16 atoms, by the force theorem, a k-mesh 1.5 times as fine, with the couplings faded out by 36 Å, changed the mean-field temperature by a median 1%. It changed those stiffnesses and magnon speeds that we would give as values by a median 3%, and one in ten by over 14%, and it reversed the order's stability against small turns in 9 of the metals.", "The remaining notes are on the crystal's structure and ground state.", "Another structure of this formula, one built by analogy with a form of NiIr₃, in space group I4/mmm, lies 19 meV per atom below the crystal."]}, "run_times": {"this_property": ["r²SCAN single point (4 atoms, 280 k-points, spin-polarised, light settings): 6 s on 4 vCPUs (Intel Xeon).", "r²SCAN single point with exchange couplings (4 atoms, 2,000 k-points, spin-polarised): 15 min on 8 vCPUs (Intel Xeon).", "UppASD, classical Heisenberg Monte Carlo temperature scan with the model's ground state (4 spins and 8,802 couplings per cell, supercells of some thousands of spins): 42 min on 4 vCPUs (Intel Xeon).", "Together these used 4.7 vCPU-hours."]}}